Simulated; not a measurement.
{"title": "AsH₃(g) → AsH₂* + H*, at the two atoms of one dimer (bare Si and bare Si) on Si(001)-2×1, with one C atom in the nearest like top site that isn't bonded to the site", "sort": "dissociative adsorption", "process": "epitaxy on Si from the vapour, or its doping, pretreatment or contamination", "equation": "AsH₃(g) → AsH₂* + H*", "surface": "Si(001)-2×1, with one C atom in the nearest like top site that isn't bonded to the site: rows of dimers, eight to a cell. It is clean. The site is the two atoms of one dimer (Si and Si), which are bare. In the equation, * marks a group on the surface.", "molecules": ["arsine"], "series": [{"series": "dissociative adsorption, as a guest atom changes (reaction: AsH₃(g) → AsH₂* + H*; crystal: Si; face: (001)-2×1; cover of the other sites: none; at the two atoms of one dimer (bare Si and bare Si))", "what_changes": "a guest atom", "here": "with one C atom in the nearest like top site that isn't bonded to the site"}, {"series": "dissociative adsorption, as the reaction changes (crystal: Si; face: (001)-2×1; cover of the other sites: none; a guest atom: with one C atom in the nearest like top site that isn't bonded to the site; at the two atoms of one dimer (bare Si and bare Si))", "what_changes": "the reaction", "here": "AsH₃(g) → AsH₂* + H*"}], "method": {"slab": "The slab has 7 atomic layers, and was built at the bulk's r²SCAN+rVV10 lattice constants. Its lowest two layers are held, as is the underside's ending of H. The top's reconstruction and cover were chosen, and weren't tested against others. For this record DFT relaxed all but the 64 held atoms of the slab's 144 (Si₁₁₁CH₃₂), in a periodic cell of 15.37 by 15.37 Å at 90° (2.36 nm²) that is 25 Å high.", "dft": "Plane-wave PAW DFT in our DFT code, with a cutoff of 510 eV (around which the plane waves fade out), the single k-point (0.25, 0.25), Gaussian smearing of 0.02 eV and a dipole correction. Each gas is one molecule in a box, at the same cutoff. Structures were converged on r²SCAN+rVV10's own forces, to 0.03 eV/Å unless a doubt says otherwise, by our optimiser, in which a learned potential only chooses the next point. Each energy is then a single point with a search for lower electronic states, magnetic ones included. The values in HSE06-D3(BJ), rev-vdW-DF2 and RPBE are such single points on r²SCAN+rVV10's structures, and not those methods' own minima or saddles. RPBE has no dispersion term, so can put a state that dispersion binds, as it does a large adsorbed molecule, far too high.", "search": "Paths were searched with the potential PET-MAD (PET-MAD-S 1.6, learned from r²SCAN without spin), with D3(BJ) added. From 2 choices of reacting atoms it relaxed 213 poses with the bonds half made, tried to climb from 23 of them to saddles, and drove the bonds from 20 other starts, and found 22 paths, repeats included. Some of those tries were on this slab with its other bare atoms of group IV capped by H, since the potential can let them catch the fragments. A saddle from there was only a first guess on the bare slab. One of the lowest paths was then tried in DFT. Each saddle has a negative curvature in DFT, and was followed down on both sides. A lower path, or another reaction altogether, may exist. Any barrier between the gas and the path's start wasn't searched for in DFT.", "zero_point_terms": "They are harmonic, from the vibrations of 10 atoms at and around the reacting bonds, with all the others held. Each is for r²SCAN+rVV10's own states, and needn't suit a method whose value is between others.", "warnings": "The optimiser's points go through the program's interface for dynamics, which can warn of a trajectory's energy whenever the search jumps to an unrelated structure. A real change of electronic state at a given structure shows against its single point, and is then listed as a doubt."}, "known_errors": ["This sort of step missed our check against measurements. Against 3 measured activation energies of hydrides' and HCl's sticking on Si(001) and Ge(001), with zero-point terms added and the lowest of our mechanisms for each, r²SCAN+rVV10 was off by 0.33 eV on average (98% of their mean size), and too low in each. On the same structures the error was 0.26 eV (77%) in HSE06-D3(BJ), 0.21 eV (62%) in rev-vdW-DF2, 0.19 eV (57%) in RPBE. An apparent activation energy of sticking is only a rough measure of the saddle's energy from the gas.", "In 94 random steps of this kind, a second search with two to four times the tries found a path more than 0.1 eV lower, or one with no barrier, in 6, where barriers averaged 1.0 eV. Six slower ones hadn't ended, and neither search can find a mechanism that wasn't among its routes.", "On our structures, mostly of non-metals, VASP's single points repeated 133 of r²SCAN+rVV10's barriers to 0.008 eV on average (1% of their mean size), and 159 reaction energies to 0.012 eV (1%). A finer k-mesh moved such values by under 0.01 eV on average (under 1%), and by 0.17 eV at most.", "Energies are electronic ones, extrapolated to no smearing, with no zero-point, thermal or entropy terms and no spin–orbit coupling. They hold for this slab and coverage, and the slab's size wasn't varied for this case."], "reacting_bonds": {"site_and_mechanism": "AsH₂ goes to a surface Si atom and H to the other", "bonds_to_form": ["As145–Si11", "H146–Si12"], "bonds_to_break": ["As145–H146"]}, "outcome": "One saddle was found on the path.", "values": [{"quantity": "barrier", "definition": "The energy of the saddle less that of the path's start.", "eV": {"r²SCAN+rVV10": 0.6, "HSE06-D3(BJ)": 0.67, "rev-vdW-DF2": 0.57, "RPBE": 0.54}, "agreement": "The slab's 3 methods with dispersion span 0.10 eV, or 17% of r²SCAN+rVV10's value.", "zero_point_term_to_add_eV": {"r²SCAN+rVV10": -0.08}}, {"quantity": "saddle's energy from the gas", "definition": "The energy of the saddle less that of the reactants apart. It's negative where the saddle lies below the gas's level.", "eV": {"r²SCAN+rVV10": -0.39, "HSE06-D3(BJ)": -0.49, "rev-vdW-DF2": -0.26, "RPBE": 0.11}, "agreement": "The slab's 3 methods with dispersion agree on the sign, and span 0.23 eV, or 59% of r²SCAN+rVV10's value. RPBE, without dispersion, has the opposite sign to r²SCAN+rVV10.", "zero_point_term_to_add_eV": {"r²SCAN+rVV10": -0.01}}, {"quantity": "reverse barrier", "definition": "The energy of the saddle less that of the path's end.", "eV": {"r²SCAN+rVV10": 2.16, "HSE06-D3(BJ)": 2.11, "rev-vdW-DF2": 2.04, "RPBE": 2.04}, "agreement": "The slab's 3 methods with dispersion span 0.12 eV, or 6% of r²SCAN+rVV10's value.", "zero_point_term_to_add_eV": {"r²SCAN+rVV10": -0.08}}, {"quantity": "adsorption energy", "definition": "The energy of the path's start less that of the reactants apart. It's negative where the gas binds. In that state Si11–As145 formed already, though none of the step's bonds has parted. Only places near the reacting sites were searched.", "eV": {"r²SCAN+rVV10": -0.98, "HSE06-D3(BJ)": -1.15, "rev-vdW-DF2": -0.83, "RPBE": -0.44}, "agreement": "The slab's 3 methods with dispersion agree on the sign, and span 0.32 eV, or 33% of r²SCAN+rVV10's value. RPBE, without dispersion, has the same sign as r²SCAN+rVV10.", "zero_point_term_to_add_eV": {"r²SCAN+rVV10": 0.07}}, {"quantity": "reaction energy", "definition": "The energy of the path's end less that of the reactants apart. It's negative where the step releases energy. The product is the minimum in which this path ends, and may not be the lowest.", "eV": {"r²SCAN+rVV10": -2.54, "HSE06-D3(BJ)": -2.6, "rev-vdW-DF2": -2.3, "RPBE": -1.93}, "agreement": "The slab's 3 methods with dispersion agree on the sign, and span 0.30 eV, or 12% of r²SCAN+rVV10's value. RPBE, without dispersion, has the same sign as r²SCAN+rVV10.", "zero_point_term_to_add_eV": {"r²SCAN+rVV10": 0.07}}], "rate_constants": {"about": "log₁₀ of rates in s⁻¹ over one saddle at one site, by harmonic transition-state theory. Each takes its method's energies, and r²SCAN+rVV10's quantum vibrations of the atoms that the zero-point terms cover, with those under 50 cm⁻¹ raised to that. The spread is that of the methods with dispersion. It isn't the whole error, since tunnelling, other paths, anharmonic motion and the other atoms' entropy are left out. None is given where a barrier is too low for the theory, or from a molecule that the method binds by under 3kT. They haven't been checked against measurements, and aren't rates of growth or etching.", "tables": [{"of": "From the gas over the saddle. It's for a free site and an ideal gas at 1 Torr, and holds while adsorbed molecules mostly desorb again. None is given where they would mostly fill the site.", "rates": [{"celsius": 400, "log10_per_second": {"r²SCAN+rVV10": null, "HSE06-D3(BJ)": null, "rev-vdW-DF2": 4.0, "RPBE": 1.2}}, {"celsius": 600, "log10_per_second": {"r²SCAN+rVV10": 4.4, "HSE06-D3(BJ)": null, "rev-vdW-DF2": 3.7, "RPBE": 1.6}}, {"celsius": 800, "log10_per_second": {"r²SCAN+rVV10": 4.1, "HSE06-D3(BJ)": null, "rev-vdW-DF2": 3.5, "RPBE": 1.8}}, {"celsius": 1000, "log10_per_second": {"r²SCAN+rVV10": 4.0, "HSE06-D3(BJ)": 4.4, "rev-vdW-DF2": 3.4, "RPBE": 2.0}, "spread_in_decades": 1.0}]}, {"of": "From the path's start over the saddle. The molecule can desorb instead, so this doesn't rank gases by how readily they react.", "rates": [{"celsius": 400, "log10_per_second": {"r²SCAN+rVV10": 8.7, "HSE06-D3(BJ)": 8.2, "rev-vdW-DF2": 8.9, "RPBE": 9.1}, "spread_in_decades": 0.7}, {"celsius": 600, "log10_per_second": {"r²SCAN+rVV10": 9.7, "HSE06-D3(BJ)": 9.2, "rev-vdW-DF2": 9.8, "RPBE": 10.0}, "spread_in_decades": 0.6}, {"celsius": 800, "log10_per_second": {"r²SCAN+rVV10": 10.2, "HSE06-D3(BJ)": 9.9, "rev-vdW-DF2": 10.3, "RPBE": 10.5}, "spread_in_decades": 0.4}, {"celsius": 1000, "log10_per_second": {"r²SCAN+rVV10": 10.7, "HSE06-D3(BJ)": 10.4, "rev-vdW-DF2": 10.7, "RPBE": 10.9}, "spread_in_decades": 0.3}]}, {"of": "Backwards from the path's end over the saddle.", "rates": [{"celsius": 400, "log10_per_second": {"r²SCAN+rVV10": -2.7, "HSE06-D3(BJ)": -2.3, "rev-vdW-DF2": -1.8, "RPBE": -1.8}, "spread_in_decades": 0.9}, {"celsius": 600, "log10_per_second": {"r²SCAN+rVV10": 0.9, "HSE06-D3(BJ)": 1.2, "rev-vdW-DF2": 1.6, "RPBE": 1.6}, "spread_in_decades": 0.7}, {"celsius": 800, "log10_per_second": {"r²SCAN+rVV10": 3.2, "HSE06-D3(BJ)": 3.4, "rev-vdW-DF2": 3.8, "RPBE": 3.8}, "spread_in_decades": 0.6}, {"celsius": 1000, "log10_per_second": {"r²SCAN+rVV10": 4.8, "HSE06-D3(BJ)": 5.0, "rev-vdW-DF2": 5.3, "RPBE": 5.3}, "spread_in_decades": 0.5}]}]}, "notes": ["HSE06-D3(BJ)'s values are less sure, since the program warned of the surface before the step, the path's start, the saddle and the path's end (dispersion reference change)."], "states": {"about": "All of these are r²SCAN+rVV10's, unless a key names another method. An atom's number is its place in the cell, and a bonded neighbour is any atom within about 1.3 times the sum of the covalent radii, which at a saddle can be a mere contact. Energies count from the surface before the step, with any arriving gas far away. An imaginary wavenumber is from DFT's curvature along a direction that the optimiser's model gave, so its size is a lower limit. Stiff vibrations are the harmonic ones above 1300 cm⁻¹, of the atoms around the reacting bonds alone. Bader's charges are left out where their basins were doubtful, and on a slab with covalent bonds between like atoms, where their signs can mislead. Löwdin's are on another scale, and are too positive by the electrons that their orbitals miss, as their mean shows. A slab's gap and edges are those of the whole thin slab at its k-points, surface states and underside included, so they aren't the material's own. Those points omit Γ, so they can overstate even the slab's gap, and serve only to compare states. Where a molecule has no bound empty level, its LUMO is a state of its box. The dipole is the whole cell's, and is positive where its positive end is on top.", "in_order": [{"state": "the surface before the step", "is": "a minimum", "bonded_neighbours_Å": {"Si11": "Si12 2.33, Si27 2.38, Si23 2.38", "Si12": "Si11 2.33, Si24 2.37, Si28 2.39"}, "loewdin_charges_e": {"Si11": 0.22, "Si12": -0.13, "mean of all atoms": 0.04}, "gap_eV": {"r²SCAN+rVV10": 0.55, "HSE06-D3(BJ)": 0.94}, "band_edges_from_the_vacuum_eV": {"r²SCAN+rVV10": {"highest_filled": -5.27, "lowest_empty": -4.72}, "HSE06-D3(BJ)": {"highest_filled": -5.44, "lowest_empty": -4.5}}, "dipole_e_Å": -0.26}, {"state": "the arriving gas", "is": "a molecule of AsH₃", "lengths_Å": {"As145–H146": 1.52}, "stiff_vibrations_per_cm": [2189, 2204, 2204], "bonded_neighbours_Å": {"As145": "H148 1.52, H147 1.52, H146 1.52", "H146": "As145 1.52"}, "loewdin_charges_e": {"As145": 0.09, "H146": 0.03, "mean of all atoms": 0.04}, "homo_lumo_gap_eV": {"r²SCAN+rVV10": 6.79, "HSE06-D3(BJ)": 6.85}}, {"state": "the path's start", "is": "a minimum", "energy_eV": -0.98, "lengths_Å": {"As145–Si11": 2.42, "H146–Si12": 4.31, "As145–H146": 1.5}, "stiff_vibrations_per_cm": [2108, 2254, 2271], "bonded_neighbours_Å": {"Si11": "Si27 2.40, Si12 2.41, Si23 2.42, As145 2.42", "Si12": "Si24 2.39, Si28 2.40, Si11 2.41", "As145": "H146 1.50, H148 1.50, H147 1.51, Si11 2.42", "H146": "As145 1.50"}, "loewdin_charges_e": {"Si11": 0.1, "Si12": -0.19, "As145": 0.44, "H146": 0.07, "mean of all atoms": 0.04}, "gap_eV": {"r²SCAN+rVV10": 0.58, "HSE06-D3(BJ)": 0.97}, "dipole_e_Å": 0.27}, {"state": "the saddle", "is": "a saddle", "energy_eV": -0.39, "lengths_Å": {"As145–Si11": 2.41, "H146–Si12": 2.15, "As145–H146": 1.63}, "angles_deg": {"H146–As145–Si11": 86, "As145–H146–Si12": 114}, "imaginary_wavenumber_per_cm": 852, "stiff_vibrations_per_cm": [1497, 2099, 2256], "bonded_neighbours_Å": {"Si11": "Si27 2.39, Si23 2.40, Si12 2.41, As145 2.41", "Si12": "Si24 2.37, Si28 2.38, Si11 2.41", "As145": "H148 1.50, H147 1.52, H146 1.63, Si11 2.41", "H146": "As145 1.63"}, "loewdin_charges_e": {"Si11": 0.07, "Si12": -0.17, "As145": 0.31, "H146": 0.06, "mean of all atoms": 0.04}, "gap_eV": {"r²SCAN+rVV10": 0.59, "HSE06-D3(BJ)": 0.97}, "dipole_e_Å": 0.2}, {"state": "the path's end", "is": "a minimum", "energy_eV": -2.54, "lengths_Å": {"As145–Si11": 2.38, "H146–Si12": 1.49, "As145–H146": 3.83}, "stiff_vibrations_per_cm": [2131, 2162, 2165], "bonded_neighbours_Å": {"Si11": "As145 2.38, Si12 2.40, Si27 2.40, Si23 2.41", "Si12": "H146 1.49, Si24 2.35, Si28 2.36, Si11 2.40", "As145": "H148 1.52, H147 1.52, Si11 2.38", "H146": "Si12 1.49"}, "loewdin_charges_e": {"Si11": 0.09, "Si12": 0.17, "As145": 0.03, "H146": -0.04, "mean of all atoms": 0.04}, "gap_eV": {"r²SCAN+rVV10": 0.64, "HSE06-D3(BJ)": 1.01}, "dipole_e_Å": -0.18}]}, "structures": {"about": "Positions in Å of the reacting groups and the atoms that hold them, with the vacuum along +z. The slab is periodic in its plane, so two bonded atoms may be printed a cell apart. The minima and saddles are r²SCAN+rVV10's.", "the path's start": "Si11 8.56 7.59 14.77; Si12 10.90 7.68 15.35; Si23 7.89 5.52 13.72; Si24 11.34 5.90 13.81; Si27 7.82 9.65 13.77; Si28 11.40 9.47 13.83; As145 7.31 7.71 16.83; H146 7.53 8.89 17.73; H147 5.80 7.74 16.65; H148 7.46 6.59 17.82", "the saddle": "Si11 8.46 7.60 14.79; Si12 10.83 7.68 15.20; Si23 7.89 5.52 13.74; Si24 11.37 5.86 13.78; Si27 7.80 9.66 13.80; Si28 11.41 9.51 13.80; As145 8.35 7.74 17.20; H146 9.96 8.05 17.13; H147 7.24 8.35 18.03; H148 8.36 6.34 17.73", "the path's end": "Si11 8.34 7.57 15.00; Si12 10.74 7.68 15.01; Si23 7.89 5.55 13.76; Si24 11.38 5.81 13.74; Si27 7.81 9.60 13.82; Si28 11.42 9.57 13.77; As145 7.60 7.71 17.26; H146 11.32 7.66 16.38; H147 6.15 7.52 16.83; H148 7.79 6.22 17.47"}, "run_times": ["relaxations with the learned potential PET-MAD and D3(BJ) (144 atoms): 85 s on 8 vCPUs (AMD EPYC).", "r²SCAN+rVV10 relaxation in our DFT code, with the learned potential PET-MAD choosing the steps, 6 runs (144 to 148 atoms): 62 to 121 s each on 16 vCPUs (AMD EPYC).", "r²SCAN+rVV10 single point in our DFT code, with a search for lower electronic states, 9 runs (144 to 148 atoms): 106 to 251 s each on 16 vCPUs (AMD EPYC, Intel Xeon).", "search for the step's paths with the learned potential PET-MAD and D3(BJ), 2 runs (148 to 162 atoms): 2,772 to 2,799 s each on 16 vCPUs (Intel Xeon).", "r²SCAN+rVV10 relaxation of a molecule in our DFT code, with the learned potential PET-MAD choosing the steps (4 atoms): 14 s on 8 vCPUs (AMD EPYC).", "r²SCAN+rVV10 single point of a molecule in our DFT code, with a search for lower electronic states (4 atoms): 15 s on 8 vCPUs (AMD EPYC).", "r²SCAN+rVV10 search for saddles and their ends in our DFT code, with the learned potential PET-MAD choosing the steps (148 atoms): 465 s on 16 vCPUs (AMD EPYC).", "rev-vdW-DF2 single point of a molecule in our DFT code, with a search for lower electronic states (4 atoms): 11 s on 8 vCPUs (AMD EPYC).", "RPBE single point of a molecule in our DFT code, with a search for lower electronic states (4 atoms): 7 s on 8 vCPUs (AMD EPYC).", "HSE06-D3(BJ) single point of a molecule in our DFT code, with a search for lower electronic states (4 atoms): 12 s on 8 vCPUs (AMD EPYC).", "rev-vdW-DF2 single point in our DFT code, with a search for lower electronic states (144 atoms): 53 s on 16 vCPUs (AMD EPYC).", "RPBE single point in our DFT code, with a search for lower electronic states (144 atoms): 41 s on 16 vCPUs (AMD EPYC).", "HSE06-D3(BJ) single point in our DFT code, with a search for lower electronic states (144 atoms): 24 s on one H200.", "rev-vdW-DF2 single points on 3 structures in our DFT code, with a search for lower electronic states (148 atoms): 198 s on 16 vCPUs (AMD EPYC).", "RPBE single points on 3 structures in our DFT code, with a search for lower electronic states (148 atoms): 140 s on 16 vCPUs (AMD EPYC).", "HSE06-D3(BJ) single points on 3 structures in our DFT code, with a search for lower electronic states (148 atoms): 59 s on one H200.", "r²SCAN+rVV10 force constants by finite differences in our DFT code, 4 runs (144 to 148 atoms): 328 to 1,088 s each on 16 vCPUs (AMD EPYC, Intel Xeon).", "r²SCAN+rVV10 force constants by finite differences in our DFT code (4 atoms): 38 s on 8 vCPUs (AMD EPYC)."]}